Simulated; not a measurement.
{"title": "Selective deposition: Mo(CO)₆ [hexacarbonylmolybdenum] on a layer of the inhibitor MeSO₃H [methanesulfonic acid] on amorphous Si₃N₄ with 4.3 NH₂ and 4.3 NH per nm²", "layer": {"each_molecule_binds_by": "MeSO₃H + NH₂* → CH₃SO₃* + NH₃", "molecules_in_the_full_cell": 4, "molecules_per_nm2": 3.4, "note": "The layer is taken as given here, whether or not it would form and last at a process's temperature."}, "notation": "A star marks what is bound to the surface, and an inhibitor's group is written as its formula in square brackets.", "series": [{"series": "Selective deposition: Mo(CO)₆ [hexacarbonylmolybdenum] on a layer of MeSO₃H [methanesulfonic acid] on each surface", "what_changes": "the surface"}, {"series": "Selective deposition: each precursor on a layer of MeSO₃H [methanesulfonic acid] on amorphous Si₃N₄ with 4.3 NH₂ and 4.3 NH per nm²", "what_changes": "the precursor"}, {"series": "Selective deposition: Mo(CO)₆ [hexacarbonylmolybdenum] on a layer of each inhibitor on amorphous Si₃N₄ with 4.3 NH₂ and 4.3 NH per nm²", "what_changes": "the inhibitor"}], "method": {"slab": "The slab was cut from a glass that learned NEP potentials quenched from the melt, and that r²SCAN+rVV10 relaxed to zero stress. Its lower part is held, and the cut bonds there are capped with H. The learned PET-MAD-S 1.6 annealed both the glass and the slab's top, and r²SCAN+rVV10 then chose among several forms. Learned potentials proposed the layer's packing. For this record DFT relaxed all but the 39 held atoms of the slab's 125 (Si₃₁C₄H₃₂N₄₂S₄O₁₂), in a periodic cell of 10.73 by 10.87 Å at 87° (1.16 nm²) that is 32.5 Å high. Those atoms and that height are the full layer's.", "dft": "Plane-wave PAW DFT, with a cutoff of 540 eV (around which the plane waves fade out), the Γ point alone, Gaussian smearing of 0.01 eV and a dipole correction. Each gas is one molecule in a box, at the same cutoff. Structures were converged on r²SCAN+rVV10's own forces, to 0.05 eV/Å, or at worst 0.1, unless a doubt says otherwise, by our optimiser, in which a learned potential only chooses the next point. Each energy is then a single point with a search for lower electronic states, magnetic ones included. The values in HSE06-D3(BJ), optB88-vdW, rev-vdW-DF2 and ωB97M-V are such single points on r²SCAN+rVV10's structures, and not those methods' own minima or saddles.", "search": "The structures were proposed by the potential PET-MAD (PET-MAD-S 1.6, learned from r²SCAN without spin), with D3(BJ) added. For binding, the whole precursor was dropped on the layer from up to 32 starts, and the lowest were briefly annealed with the layer. A reaction's own start counts as bound too, unless the potential's way in to it has a hump that would hinder it. A lower start behind such a hump is noted, or listed as a reaction if it binds by over 1.8 eV. Each search's energies count from the lowest, in DFT, of a few forms of the layer alone, among them any lower one that it had itself made. These reactions were searched, unless a note says otherwise: the sort that is fastest on the clean face and up to two others, at the roomiest places that the layer leaves, and the likeliest of a few sorts of attack on the inhibitor. For each, the precursor was lowered into the layer from up to 32 starts, held with its bonds half made, and annealed. The lowest structures were climbed to saddles, or scanned along those bonds. Where the top was low, the precursor was also drawn back out by stages, to look for a higher point on its way in. DFT then converged the best path's top and its products, but didn't follow the path between them. A saddle has a negative curvature in DFT along the reacting bonds, and may have soft unstable motions besides. Where none was reached, the top is a structure that springs held, without the springs' energy, which can lie above or below the true saddle. Where the way in has a top too, the values are for the one whose free energy at 500 K is estimated to be higher, and each rate takes whichever is higher by its own method and temperature. A second learned potential also annealed some of the best structures, and its structure is used where DFT found that clearly lower. A lower pose or path, or another reaction altogether, may exist.", "states": "All of these are r²SCAN+rVV10's, unless a key names another method. An atom's number is its place in the cell, and a bonded neighbour is any atom within about 1.3 times the sum of the covalent radii, which at a saddle can be a mere contact. Energies count from the surface before the step, with any arriving gas far away. A slab's gap and edges are those of the whole thin slab at its k-points, surface states and underside included, so they aren't the material's own. The dipole is the whole cell's, and is positive where its positive end is on top. The room above a site is the mean distance to the inhibitors' nearest heavy atom from points 1.5, 3 and 4.5 Å above it, each counted up to 6 Å. Positions are those of the precursor and the atoms that hold it, with the vacuum along +z.", "rates": "Rates are by transition-state theory, from each named method's energies on r²SCAN+rVV10's structures, with a value for each temperature. The spread is the range of the methods' logarithms. rev-vdW-DF2 and optB88-vdW are close kin, so their agreement shows little. Gases are ideal, with their translation, rigid rotation, symmetry number and spin. Calculated vibrations are r²SCAN+rVV10's harmonic ones, of the whole molecule and of the surface's light atoms that it engages. A small imaginary one counts as real, and any under 50 cm⁻¹ is raised to that. Estimated vibrations come from a rule of ours, which turns a gas's rigid motions into soft vibrations and is fitted to calculated ones, so their prefactors are only typical ones. On 919 calculated states, most of them outside that fit, it misses the free energy's thermal part by 12% on average (about 13-fold in a rate at 280 °C), and by far more with bulky ligands, so it's shifted to match a like calculated state where there is one. For a bulky precursor that is bonded or reacting on an insulator's layer, that shift instead comes from fits of ours to how tightly its structure is held, made on about 4,000 calculated states. With each face left out in turn, they miss those states' thermal part by 5% on average (about threefold in a rate at 250 °C). They're less sure in the most crowded states, and at a top that is no saddle. Every site is taken to cover 0.2 nm², to match the calculated one, to ignore its neighbours and to trap each molecule that strikes it while it's empty. Desorption follows from that by detailed balance. “At once” marks a constant over kT/h, about 10¹³ s⁻¹, where this theory fails and no spread is given. A reaction's rate is how fast an unreacted site is converted for good, if that were its only reaction. A product can fall back until its by-product leaves, or until a further step uses it up, which is assumed to take a second. Only the time that a site spends unreacted is counted, so a rate can exceed that step's. The rate includes the wait for a molecule, so it can't exceed the collisions, and methods that all reach that limit may still differ on the barrier. Tunnelling, other conformers and a weakly bound molecule's free gliding are left out, so the spread isn't the whole error. These are single steps on an ideal face, and not rates of growth."}, "known_errors": ["This method's transition states missed our check against measurements: r²SCAN+rVV10 put 18 of 19, mostly of small molecules on silicon and metals, lower against the gas than experiments do, and was off by 0.38 eV on average (76% of their mean size, or 3.7 decades in a rate at 250 °C), and rev-vdW-DF2 by 0.30 eV (59%). A second check judged r²SCAN+rVV10's mean errors by pass marks that we fixed beforehand. Its measurements are mostly of small molecules, and its desorptions mostly of weakly bound ones, near 200 K. The 55 free-energy barriers to desorption from metals were 22% off, mostly too high, which passes, but is no better than guessing one value for all (rev-vdW-DF2 was 30% off, mostly too low, and misses). Without Au and Ag r²SCAN+rVV10's error is 32%, which would miss. The 31 on bare oxides and graphite were 18% off, which passes (rev-vdW-DF2 was 29% off, and misses). The 20 prefactors of desorption were 1.5 decades off, mostly too high, which only just passes, but is no better than guessing one value for all. The 16 free-energy barriers to a first reaction on metals were 26% off, mostly too low, which misses (rev-vdW-DF2 was 26% off, mostly too low, and misses). The 14 free-energy barriers to a layer's decomposition on metals were 51% off, mostly too high, which misses, and is no better than guessing one value for all (rev-vdW-DF2 was 50% off, and misses). The worst was four times too high, in a perfect layer that left its fragments no free site, and 3 more layers gave no value. The 10 chances that a precursor reacts at a collision were 4.2 decades off, too high in 8, which misses, and is no better than guessing one value for all (rev-vdW-DF2 was 4.0 decades off, too high in 8, and misses). About half of those references are our estimates from the dose that saturates a face, whereas the calculation is for its best site. The 12 chances that H₂ or CH₄ reacts at a collision with a metal were 1.6 decades off, too high in 12, which passes (rev-vdW-DF2 was 1.0 decades off, too high in 10, and passes). The 43 full layers' densities were 27% off, which misses. On metals the outcome was right for 42 of 43 molecules that react on heating, and 18 of 27 that leave whole, which misses. Another 5 of its slowest cases hadn't ended. No rate was checked for a precursor of Mo, Ru or Hf, on a native oxide, or for any precursor on a layer.", "The layer is one packing in a small periodic cell, on an ideal slab, and a missing molecule repeats in every cell. A real layer has a range of gaps, and boundaries and dirt, and can spread aside to make room. A co-reactant can also change it, as by hydrolysing a silane's remaining ligands. So these numbers don't say whether a real film grows. No barrier in a layer has been checked against a measurement.", "Forty cases on layers were searched again, from another seed and with twice the effort. In r²SCAN+rVV10, 76 bound states moved by 0.06 eV on average (5% of the binding), and three were lower by 0.2 to 0.9 eV. 126 reactions' tops moved by 0.15 eV (13% of their mean distance from the gas's level): 12 were lower by 0.2 to 1.3 eV, and 14 higher by 0.2 to 1.0. So the fastest rate at 250 °C moved over a hundredfold on 17 of 75 faces. Both searches share their potentials and their rules for sites, and can miss the same path.", "Outside the rates, energies are electronic ones, extrapolated to no smearing, with no zero-point, thermal or entropy terms and no spin–orbit coupling. They hold for this slab and coverage, and the slab's size wasn't varied for this case.", "These are calculated steps on ideal slabs, and no forecast of whether or where a film grows, even where the methods agree. A rule that we built on such steps called 22 of 50 published cases of selective deposition rightly (44%), where always saying “no selectivity” gets 25.", "The Si₃N₄ slab isn't in its lowest form. The values here count from the slab as it was prepared, unless they say otherwise."], "doubts": ["This is one patch of 1.2 nm² of one glass, whose sites differ from each other and from other patches'. Its top has tetrahedra that share an edge, which may be unusually reactive."], "on_the_full_layer": {"the_layer_alone": {"room_above_the_roomiest_site_Å": 2.6, "gap_eV": {"r²SCAN+rVV10": 4.03, "HSE06-D3(BJ)": 4.95}, "band_edges_from_the_vacuum_eV": {"r²SCAN+rVV10": {"highest_filled": -5.67, "lowest_empty": -1.65}, "HSE06-D3(BJ)": {"highest_filled": -6.32, "lowest_empty": -1.37}}, "dipole_e_Å": -0.26}, "binding": {"value": {"quantity": "adsorption energy of the whole precursor, which is negative where it binds", "eV": {"r²SCAN+rVV10": -0.67, "HSE06-D3(BJ)": -0.71, "optB88-vdW": -0.79, "rev-vdW-DF2": -0.52, "ωB97M-V": -0.73}, "agreement": "The slab's 5 methods with dispersion agree on the sign, and span 0.27 eV, or 40% of r²SCAN+rVV10's value."}, "held_by": "no bond or hydrogen bond, going by distances", "shortest_distances_Å": {"its O to the face's H": 2.31}, "height_of_its_Mo_above_the_undisturbed_layer's_highest_heavy_atom_Å": 2.0, "bader_charge_of_the_bound_molecule_e": -0.02}, "reactions": [{"sort": "loss of its CO to the gas", "equation": "Mo(CO)₆ → Mo(CO)₅* + CO", "outcome": "Its products didn't keep their bonds as DFT relaxed them."}, {"sort": "a reaction in which the face's Si–N bond parts", "equation": "Mo(CO)₆ → MoC₆O₆(NH₂)*, with what it took from the face in brackets", "outcome": "DFT converged a saddle. On the way in between the inhibitors, the potential found no hump that lay above both its own top of the reaction and a level 1.1 eV under the gas.", "doubts": ["Some of these results are doubtful; see the notes after them."], "values": [{"quantity": "energy of the saddle, from the layer and the gas apart", "eV": {"r²SCAN+rVV10": 1.71, "HSE06-D3(BJ)": 1.63, "optB88-vdW": 1.7, "rev-vdW-DF2": 1.92, "ωB97M-V": 1.84}, "agreement": "The slab's 5 methods with dispersion agree on the sign, and span 0.29 eV, or 17% of r²SCAN+rVV10's value."}, {"quantity": "barrier, from the bound precursor to the saddle", "eV": {"r²SCAN+rVV10": 2.38, "HSE06-D3(BJ)": 2.34, "optB88-vdW": 2.5, "rev-vdW-DF2": 2.44, "ωB97M-V": 2.57}, "agreement": "The slab's 5 methods with dispersion span 0.23 eV, or 10% of r²SCAN+rVV10's value."}, {"quantity": "that top less the same reaction's on the clean face, each from its own reactants apart, in its own cell and at its own best site, which needn't be the same one", "eV": {"r²SCAN+rVV10": 0.71, "HSE06-D3(BJ)": 0.75, "optB88-vdW": 0.8, "rev-vdW-DF2": 0.88, "ωB97M-V": 0.67}, "agreement": "The slab's 5 methods with dispersion agree on the sign, and span 0.21 eV, or 30% of r²SCAN+rVV10's value."}, {"quantity": "reaction energy with all the products on the surface, from the layer and the gas apart", "eV": {"r²SCAN+rVV10": 0.19, "HSE06-D3(BJ)": 0.25, "optB88-vdW": 0.28, "rev-vdW-DF2": 0.6, "ωB97M-V": 0.32}, "agreement": "The slab's 5 methods with dispersion agree on the sign, and span 0.41 eV, or 216% of r²SCAN+rVV10's value."}], "states": [{"state": "the reaction's top", "energy_eV": 1.71, "lengths_Å": {"O130–Si59": 2.24, "C129–N72": 1.48, "Si59–N72": 1.92}, "height_of_its_Mo_above_the_undisturbed_layer's_highest_heavy_atom_Å": 0.3, "other_changes_among_the_surface's_own_bonds": "Si52–O114 formed", "bonded_neighbours_Å": {"Si59": "N55 1.69, N50 1.70, N49 1.73, N72 1.92, O130 2.24, Si69 2.46", "N72": "H90 1.03, C129 1.48, Si69 1.84, Si59 1.92", "C129": "O130 1.25, N72 1.48, Mo126 2.26", "O130": "C129 1.25, Si59 2.24"}, "bader_charges_e": {"Si59": 3.18, "N72": -1.73, "C129": 0.95, "O130": -1.28}, "gap_eV": {"r²SCAN+rVV10": 3.19, "HSE06-D3(BJ)": 3.95}, "dipole_e_Å": -0.64}, {"state": "the products on the surface", "energy_eV": 0.19, "lengths_Å": {"O130–Si59": 1.68, "C129–N72": 1.33, "Si59–N72": 2.96}, "height_of_its_Mo_above_the_undisturbed_layer's_highest_heavy_atom_Å": 0.4, "bonded_neighbours_Å": {"Si59": "O130 1.68, N55 1.68, N50 1.70, N49 1.71", "N72": "H90 1.01, C129 1.33, Si69 1.77", "C129": "O130 1.33, N72 1.33, Mo126 2.26", "O130": "C129 1.33, Si59 1.68"}, "bader_charges_e": {"Si59": 3.24, "N72": -1.6, "C129": 1.08, "O130": -1.45}, "gap_eV": {"r²SCAN+rVV10": 3.12, "HSE06-D3(BJ)": 3.7}, "dipole_e_Å": -1.04}], "notes_on_the_results": {"doubts": ["Its saddle wasn't followed down to the reactants and the products."]}}, {"sort": "an attack at a lone pair of the inhibitor's O", "equation": "[CH₃O₃S]* + Mo(CO)₆ → [CH₃O₃S]Mo(CO)₅* + CO", "outcome": "DFT converged a saddle, which in the learned potential leads from the whole precursor to the products. On the way in between the inhibitors, the potential found no hump that lay above both its own top of the reaction and a level 1.1 eV under the gas.", "doubts": ["Its by-product was started where a simple model of dispersion holds it well, so it may bind more strongly elsewhere on the surface."], "values": [{"quantity": "energy of the saddle, from the layer and the gas apart", "eV": {"r²SCAN+rVV10": 0.71, "HSE06-D3(BJ)": 0.64, "optB88-vdW": 0.49, "rev-vdW-DF2": 0.83, "ωB97M-V": 0.57}, "agreement": "The slab's 5 methods with dispersion agree on the sign, and span 0.34 eV, or 48% of r²SCAN+rVV10's value."}, {"quantity": "barrier, from the bound precursor to the saddle", "eV": {"r²SCAN+rVV10": 1.38, "HSE06-D3(BJ)": 1.35, "optB88-vdW": 1.28, "rev-vdW-DF2": 1.35, "ωB97M-V": 1.3}, "agreement": "The slab's 5 methods with dispersion span 0.10 eV, or 7% of r²SCAN+rVV10's value."}, {"quantity": "reaction energy with all the products on the surface, from the layer and the gas apart", "eV": {"r²SCAN+rVV10": 0.31, "HSE06-D3(BJ)": 0.22, "optB88-vdW": 0.1, "rev-vdW-DF2": 0.44, "ωB97M-V": 0.14}, "agreement": "The slab's 5 methods with dispersion agree on the sign, and span 0.34 eV, or 110% of r²SCAN+rVV10's value."}, {"quantity": "reaction energy with its last product in the gas, from the layer and the gas apart", "eV": {"r²SCAN+rVV10": 0.49, "HSE06-D3(BJ)": 0.41, "optB88-vdW": 0.32, "rev-vdW-DF2": 0.6, "ωB97M-V": 0.32}, "agreement": "The slab's 5 methods with dispersion agree on the sign, and span 0.28 eV, or 57% of r²SCAN+rVV10's value."}], "states": [{"state": "the reaction's top", "energy_eV": 0.71, "lengths_Å": {"Mo126–O106": 2.75, "Mo126–C127": 2.99}, "height_of_its_Mo_above_the_undisturbed_layer's_highest_heavy_atom_Å": 1.4, "bonded_neighbours_Å": {"O106": "S103 1.44", "Mo126": "C137 1.93, C133 2.03, C135 2.04, C129 2.05, C131 2.06", "C127": "O128 1.13"}, "bader_charges_e": {"O106": -1.4, "Mo126": 1.45, "C127": 1.19}, "gap_eV": {"r²SCAN+rVV10": 2.58, "HSE06-D3(BJ)": 3.32}, "dipole_e_Å": -0.67}, {"state": "the products on the surface", "energy_eV": 0.31, "lengths_Å": {"Mo126–O106": 2.3, "Mo126–C127": 5.22}, "height_of_its_Mo_above_the_undisturbed_layer's_highest_heavy_atom_Å": 1.1, "bonded_neighbours_Å": {"O106": "S103 1.44, Mo126 2.30", "Mo126": "C137 1.95, C133 2.02, C129 2.04, C135 2.05, C131 2.06, O106 2.30", "C127": "O128 1.13"}, "bader_charges_e": {"O106": -1.42, "Mo126": 1.48, "C127": 1.21}, "gap_eV": {"r²SCAN+rVV10": 2.82, "HSE06-D3(BJ)": 3.55}, "dipole_e_Å": -0.8}, {"state": "the surface without what leaves", "energy_eV": 0.49, "lengths_Å": {"Mo126–O106": 2.3}, "height_of_its_Mo_above_the_undisturbed_layer's_highest_heavy_atom_Å": 1.1, "bonded_neighbours_Å": {"O106": "S103 1.44, Mo126 2.30", "Mo126": "C137 1.95, C133 2.02, C129 2.04, C135 2.05, C131 2.06, O106 2.30"}, "bader_charges_e": {"O106": -1.42, "Mo126": 1.48}, "gap_eV": {"r²SCAN+rVV10": 2.82, "HSE06-D3(BJ)": 3.55}, "dipole_e_Å": -0.79}], "positions_Å": {"the reaction's top": "S103 0.30 1.44 16.10; O106 1.35 0.68 16.73; Mo126 2.43 -1.37 18.21; C127 2.73 1.52 18.89; O128 3.48 2.33 18.63; C129 0.69 -2.15 17.45; O130 -0.25 -2.70 17.08; C131 1.59 -1.31 20.09; O132 1.18 -1.32 21.15; C133 3.39 -1.42 16.42; O134 4.04 -1.46 15.48; C135 4.25 -0.94 19.00; O136 5.31 -0.83 19.42; C137 2.93 -3.21 18.48; O138 3.22 -4.32 18.63"}}], "rates": {"celsius": [150, 250, 350], "gas_pressure_Pa": 10, "log10_collisions_with_a_site_per_second": [4.2, 4.2, 4.1], "the_whole_molecule": {"vibrations": "estimated", "entropy_of_adsorption_J_per_mol_K_at_250_C_and_1_bar": -162, "desorption": {"log10_prefactor_per_second_at_250_C": 16.4, "arrhenius_activation_energy_eV_at_250_C": {"r²SCAN+rVV10": 0.55, "rev-vdW-DF2": 0.41, "optB88-vdW": 0.68, "HSE06-D3(BJ)": 0.6, "ωB97M-V": 0.62}, "log10_rate_constant_per_second": {"r²SCAN+rVV10": [9.8, 11.1, 11.9], "rev-vdW-DF2": [11.5, 12.5, 13.1], "optB88-vdW": [8.3, 9.9, 10.9], "HSE06-D3(BJ)": [9.3, 10.7, 11.6], "ωB97M-V": [9.0, 10.5, 11.4], "spread": [3.2, 2.6, 2.2]}}, "log10_share_of_sites_taken_if_it_did_not_react": {"r²SCAN+rVV10": [-5.6, -6.9, -7.8], "rev-vdW-DF2": [-7.3, -8.3, -9.0], "optB88-vdW": [-4.1, -5.7, -6.8], "HSE06-D3(BJ)": [-5.1, -6.5, -7.5], "ωB97M-V": [-4.8, -6.3, -7.3], "spread": [3.2, 2.6, 2.2]}}, "reactions": [{"equation": "Mo(CO)₆ → MoC₆O₆(NH₂)*, with what it took from the face in brackets", "note": "By r²SCAN+rVV10 at 350 °C its product mostly falls back, so its rate rests on the assumed further step, and would be higher if that is quicker.", "vibrations": "estimated", "over_its_transition_state_from_the_bound_molecule": {"log10_prefactor_per_second_at_250_C": 11.3, "log10_rate_constant_per_second": {"r²SCAN+rVV10": [-16.9, -11.5, -7.8], "rev-vdW-DF2": [-17.6, -12.1, -8.3], "optB88-vdW": [-18.3, -12.6, -8.8], "HSE06-D3(BJ)": [-16.4, -11.1, -7.5], "ωB97M-V": [-19.1, -13.3, -9.4], "spread": [2.7, 2.2, 1.9]}}, "log10_rate_per_site_per_second_if_it_were_the_only_reaction": {"r²SCAN+rVV10": [-22.5, -18.5, -16.5], "rev-vdW-DF2": [-24.9, -21.0, -19.7], "optB88-vdW": [-22.4, -18.4, -17.2], "HSE06-D3(BJ)": [-21.5, -17.9, -17.0], "ωB97M-V": [-24.0, -19.6, -17.5], "spread": [3.4, 3.1, 3.2]}}, {"equation": "[CH₃O₃S]* + Mo(CO)₆ → [CH₃O₃S]Mo(CO)₅* + CO, where the inhibitor's group is in square brackets", "vibrations": "calculated and estimated", "over_its_transition_state_from_the_bound_molecule": {"log10_prefactor_per_second_at_250_C": 12.9, "arrhenius_activation_energy_eV_at_250_C": {"r²SCAN+rVV10": 1.37, "rev-vdW-DF2": 1.34, "optB88-vdW": 1.27, "HSE06-D3(BJ)": 1.34, "ωB97M-V": 1.29}, "log10_rate_constant_per_second": {"r²SCAN+rVV10": [-3.4, -0.3, 1.9], "rev-vdW-DF2": [-3.0, 0.0, 2.1], "optB88-vdW": [-2.2, 0.7, 2.7], "HSE06-D3(BJ)": [-3.0, 0.1, 2.1], "ωB97M-V": [-2.4, 0.5, 2.5], "spread": [1.2, 1.0, 0.8]}}, "log10_reverse_rate_constant_per_second": {"r²SCAN+rVV10": [7.6, 8.5, 9.1], "rev-vdW-DF2": [7.7, 8.6, 9.2], "optB88-vdW": [7.7, 8.6, 9.2], "HSE06-D3(BJ)": [7.4, 8.3, 9.0], "ωB97M-V": [7.3, 8.2, 8.9], "spread": [0.4, 0.4, 0.3]}, "desorption_of_its_by_product": "at once", "log10_chance_that_a_colliding_molecule_reacts_before_it_leaves": {"r²SCAN+rVV10": [-13.2, -11.3, -10.1], "rev-vdW-DF2": [-14.6, -12.5, -11.0], "optB88-vdW": [-10.5, -9.2, -8.2], "HSE06-D3(BJ)": [-12.3, -10.6, -9.5], "ωB97M-V": [-11.4, -9.9, -8.9], "spread": [4.1, 3.3, 2.8]}, "log10_rate_per_site_per_second_if_it_were_the_only_reaction": {"r²SCAN+rVV10": [-9.0, -7.2, -6.0], "rev-vdW-DF2": [-10.4, -8.3, -6.9], "optB88-vdW": [-6.3, -5.0, -4.1], "HSE06-D3(BJ)": [-8.1, -6.5, -5.4], "ωB97M-V": [-7.2, -5.8, -4.8], "spread": [4.1, 3.3, 2.8]}}]}}, "on_the_layer_with_one_molecule_missing": {"the_layer_alone": {"room_above_the_roomiest_site_Å": 3.8, "gap_eV": {"r²SCAN+rVV10": 4.15, "HSE06-D3(BJ)": 5.05}, "band_edges_from_the_vacuum_eV": {"r²SCAN+rVV10": {"highest_filled": -5.59, "lowest_empty": -1.44}, "HSE06-D3(BJ)": {"highest_filled": -6.24, "lowest_empty": -1.19}}, "dipole_e_Å": -0.19}, "binding": {"value": {"quantity": "adsorption energy of the whole precursor, which is negative where it binds", "eV": {"r²SCAN+rVV10": -0.7, "HSE06-D3(BJ)": -0.77, "optB88-vdW": -0.86, "rev-vdW-DF2": -0.58, "ωB97M-V": -0.76}, "agreement": "The slab's 5 methods with dispersion agree on the sign, and span 0.28 eV, or 40% of r²SCAN+rVV10's value."}, "held_by": "hydrogen bonding of its O to the face's H", "shortest_distances_Å": {"its O to the face's H": 2.28}, "height_of_its_Mo_above_the_undisturbed_layer's_highest_heavy_atom_Å": 1.4, "bader_charge_of_the_bound_molecule_e": -0.02}, "reactions": [{"sort": "loss of its CO to the gas", "equation": "Mo(CO)₆ → Mo(CO)₅* + CO", "outcome": "DFT converged a saddle, which in the learned potential leads from the whole precursor to the products. On the way in between the inhibitors, the potential found no hump that lay above both its own top of the reaction and a level 1.1 eV under the gas.", "values": [{"quantity": "energy of the saddle, from the layer and the gas apart", "eV": {"r²SCAN+rVV10": 0.82, "HSE06-D3(BJ)": 0.78, "optB88-vdW": 0.64, "rev-vdW-DF2": 1.01, "ωB97M-V": 0.69}, "agreement": "The slab's 5 methods with dispersion agree on the sign, and span 0.37 eV, or 45% of r²SCAN+rVV10's value."}, {"quantity": "barrier, from the bound precursor to the saddle", "eV": {"r²SCAN+rVV10": 1.51, "HSE06-D3(BJ)": 1.56, "optB88-vdW": 1.5, "rev-vdW-DF2": 1.59, "ωB97M-V": 1.45}, "agreement": "The slab's 5 methods with dispersion span 0.14 eV, or 9% of r²SCAN+rVV10's value."}, {"quantity": "that top less the same reaction's on the clean face, each from its own reactants apart, in its own cell and at its own best site, which needn't be the same one", "eV": {"r²SCAN+rVV10": 0.28, "HSE06-D3(BJ)": 0.29, "optB88-vdW": 0.21, "rev-vdW-DF2": 0.34, "ωB97M-V": 0.12}, "agreement": "The slab's 5 methods with dispersion agree on the sign, and span 0.22 eV, or 79% of r²SCAN+rVV10's value."}, {"quantity": "reaction energy with all the products on the surface, from the layer and the gas apart", "eV": {"r²SCAN+rVV10": 0.34, "HSE06-D3(BJ)": 0.24, "optB88-vdW": 0.19, "rev-vdW-DF2": 0.56, "ωB97M-V": 0.12}, "agreement": "The slab's 5 methods with dispersion agree on the sign, and span 0.44 eV, or 129% of r²SCAN+rVV10's value."}, {"quantity": "reaction energy with its last product in the gas, from the layer and the gas apart", "eV": {"r²SCAN+rVV10": 0.5, "HSE06-D3(BJ)": 0.39, "optB88-vdW": 0.37, "rev-vdW-DF2": 0.67, "ωB97M-V": 0.29}, "agreement": "The slab's 5 methods with dispersion agree on the sign, and span 0.38 eV, or 76% of r²SCAN+rVV10's value."}], "states": [{"state": "the reaction's top", "energy_eV": 0.82, "lengths_Å": {"Mo121–N94": 3.16, "Mo121–C122": 2.92}, "height_of_its_Mo_above_the_undisturbed_layer's_highest_heavy_atom_Å": 0.3, "bonded_neighbours_Å": {"N94": "H96 1.01, H95 1.01, Si62 1.73", "Mo121": "C132 1.93, C130 2.03, C126 2.04, C128 2.06, C124 2.06", "C122": "O123 1.13"}, "bader_charges_e": {"N94": -1.61, "Mo121": 1.42, "C122": 1.12}, "gap_eV": {"r²SCAN+rVV10": 2.52, "HSE06-D3(BJ)": 3.23}, "dipole_e_Å": -0.71}, {"state": "the products on the surface", "energy_eV": 0.34, "lengths_Å": {"Mo121–N94": 2.46, "Mo121–C122": 4.96}, "height_of_its_Mo_above_the_undisturbed_layer's_highest_heavy_atom_Å": -0.4, "bonded_neighbours_Å": {"N94": "H96 1.02, H95 1.02, Si62 1.76, Mo121 2.46", "Mo121": "C132 1.96, C130 2.01, C126 2.04, C128 2.04, C124 2.06, N94 2.46", "C122": "O123 1.13"}, "bader_charges_e": {"N94": -1.59, "Mo121": 1.43, "C122": 1.21}, "gap_eV": {"r²SCAN+rVV10": 2.94, "HSE06-D3(BJ)": 3.65}, "dipole_e_Å": -0.78}, {"state": "the surface without what leaves", "energy_eV": 0.5, "lengths_Å": {"Mo121–N94": 2.46}, "height_of_its_Mo_above_the_undisturbed_layer's_highest_heavy_atom_Å": -0.4, "bonded_neighbours_Å": {"N94": "H96 1.02, H95 1.02, Si62 1.76, Mo121 2.46", "Mo121": "C132 1.95, C128 2.03, C130 2.04, C126 2.05, C124 2.05, N94 2.46"}, "bader_charges_e": {"N94": -1.59, "Mo121": 1.43}, "gap_eV": {"r²SCAN+rVV10": 2.9, "HSE06-D3(BJ)": 3.62}, "dipole_e_Å": -0.77}], "positions_Å": {"the reaction's top": "Si62 6.46 1.78 12.61; N94 6.24 2.78 14.00; H95 6.82 3.59 14.13; H96 5.28 3.00 14.25; Mo121 6.36 2.31 17.13; C122 5.18 0.18 15.52; O123 4.39 -0.61 15.73; C124 8.04 3.48 16.90; O125 8.87 4.26 17.00; C126 5.39 4.11 17.09; O127 4.89 5.12 17.27; C128 7.42 0.57 17.45; O129 7.99 -0.37 17.75; C130 4.62 1.54 17.81; O131 3.64 1.22 18.32; C132 6.66 2.66 19.00; O133 6.83 2.87 20.12"}}, {"sort": "a reaction in which the face's Si–N bond parts", "equation": "Mo(CO)₆ → MoC₆O₆(NH₂)*, with what it took from the face in brackets", "outcome": "DFT converged a saddle, which in the learned potential leads from the whole precursor to the products. On the way in between the inhibitors, the potential found no hump that lay above both its own top of the reaction and a level 1.1 eV under the gas.", "values": [{"quantity": "energy of the saddle, from the layer and the gas apart", "eV": {"r²SCAN+rVV10": 1.36, "HSE06-D3(BJ)": 1.29, "optB88-vdW": 1.32, "rev-vdW-DF2": 1.54, "ωB97M-V": 1.48}, "agreement": "The slab's 5 methods with dispersion agree on the sign, and span 0.25 eV, or 18% of r²SCAN+rVV10's value."}, {"quantity": "barrier, from the bound precursor to the saddle", "eV": {"r²SCAN+rVV10": 2.06, "HSE06-D3(BJ)": 2.06, "optB88-vdW": 2.18, "rev-vdW-DF2": 2.12, "ωB97M-V": 2.23}, "agreement": "The slab's 5 methods with dispersion span 0.17 eV, or 8% of r²SCAN+rVV10's value."}, {"quantity": "that top less the same reaction's on the clean face, each from its own reactants apart, in its own cell and at its own best site, which needn't be the same one", "eV": {"r²SCAN+rVV10": 0.37, "HSE06-D3(BJ)": 0.41, "optB88-vdW": 0.41, "rev-vdW-DF2": 0.5, "ωB97M-V": 0.31}, "agreement": "The slab's 5 methods with dispersion agree on the sign, and span 0.19 eV, or 51% of r²SCAN+rVV10's value."}, {"quantity": "reaction energy with all the products on the surface, from the layer and the gas apart", "eV": {"r²SCAN+rVV10": 0.21, "HSE06-D3(BJ)": 0.16, "optB88-vdW": 0.26, "rev-vdW-DF2": 0.51, "ωB97M-V": 0.38}, "agreement": "The slab's 5 methods with dispersion agree on the sign, and span 0.35 eV, or 167% of r²SCAN+rVV10's value."}], "states": [{"state": "the reaction's top", "energy_eV": 1.36, "lengths_Å": {"O125–Si59": 2.03, "C124–N72": 1.45, "Si59–N72": 1.99}, "height_of_its_Mo_above_the_undisturbed_layer's_highest_heavy_atom_Å": 0.1, "bonded_neighbours_Å": {"Si59": "N55 1.70, N50 1.71, N49 1.76, N72 1.99, O125 2.03, Si69 2.48", "N72": "H90 1.03, C124 1.45, Si69 1.84, Si59 1.99", "C124": "O125 1.27, N72 1.45, Mo121 2.22", "O125": "C124 1.27, Si59 2.03"}, "bader_charges_e": {"Si59": 3.19, "N72": -1.7, "C124": 0.95, "O125": -1.34}, "gap_eV": {"r²SCAN+rVV10": 3.12, "HSE06-D3(BJ)": 3.85}, "dipole_e_Å": -0.74}, {"state": "the products on the surface", "energy_eV": 0.21, "lengths_Å": {"O125–Si59": 1.67, "C124–N72": 1.32, "Si59–N72": 2.93}, "height_of_its_Mo_above_the_undisturbed_layer's_highest_heavy_atom_Å": 0.2, "bonded_neighbours_Å": {"Si59": "O125 1.67, N55 1.68, N50 1.69, N49 1.70", "N72": "H90 1.02, C124 1.32, Si69 1.77", "C124": "N72 1.32, O125 1.33, Mo121 2.24", "O125": "C124 1.33, Si59 1.67"}, "bader_charges_e": {"Si59": 3.24, "N72": -1.65, "C124": 1.06, "O125": -1.45}, "gap_eV": {"r²SCAN+rVV10": 3.25, "HSE06-D3(BJ)": 3.98}, "dipole_e_Å": -0.86}]}, {"sort": "an attack at a lone pair of the inhibitor's O", "equation": "[CH₃O₃S]* + Mo(CO)₆ → [CH₃O₃S]Mo(CO)₅* + CO", "outcome": "DFT converged a saddle, which in the learned potential leads from the whole precursor to the products. On the way in between the inhibitors, the potential found no hump that lay above both its own top of the reaction and a level 1.1 eV under the gas.", "doubts": ["Its by-product was started where a simple model of dispersion holds it well, so it may bind more strongly elsewhere on the surface."], "values": [{"quantity": "energy of the saddle, from the layer and the gas apart", "eV": {"r²SCAN+rVV10": 0.91, "HSE06-D3(BJ)": 0.89, "optB88-vdW": 0.78, "rev-vdW-DF2": 1.08, "ωB97M-V": 0.8}, "agreement": "The slab's 5 methods with dispersion agree on the sign, and span 0.30 eV, or 33% of r²SCAN+rVV10's value."}, {"quantity": "barrier, from the bound precursor to the saddle", "eV": {"r²SCAN+rVV10": 1.61, "HSE06-D3(BJ)": 1.67, "optB88-vdW": 1.64, "rev-vdW-DF2": 1.66, "ωB97M-V": 1.56}, "agreement": "The slab's 5 methods with dispersion span 0.11 eV, or 7% of r²SCAN+rVV10's value."}, {"quantity": "reaction energy with all the products on the surface, from the layer and the gas apart", "eV": {"r²SCAN+rVV10": 0.4, "HSE06-D3(BJ)": 0.33, "optB88-vdW": 0.24, "rev-vdW-DF2": 0.57, "ωB97M-V": 0.21}, "agreement": "The slab's 5 methods with dispersion agree on the sign, and span 0.36 eV, or 90% of r²SCAN+rVV10's value."}, {"quantity": "reaction energy with its last product in the gas, from the layer and the gas apart", "eV": {"r²SCAN+rVV10": 0.66, "HSE06-D3(BJ)": 0.61, "optB88-vdW": 0.58, "rev-vdW-DF2": 0.82, "ωB97M-V": 0.49}, "agreement": "The slab's 5 methods with dispersion agree on the sign, and span 0.33 eV, or 50% of r²SCAN+rVV10's value."}], "states": [{"state": "the reaction's top", "energy_eV": 0.91, "lengths_Å": {"Mo121–O100": 2.77, "Mo121–C122": 2.92}, "height_of_its_Mo_above_the_undisturbed_layer's_highest_heavy_atom_Å": 1.3, "bonded_neighbours_Å": {"O100": "S98 1.45", "Mo121": "C132 1.93, C128 2.03, C130 2.04, C124 2.05, C126 2.06", "C122": "O123 1.13"}, "bader_charges_e": {"O100": -1.4, "Mo121": 1.44, "C122": 1.15}, "gap_eV": {"r²SCAN+rVV10": 2.47, "HSE06-D3(BJ)": 3.19}, "dipole_e_Å": -0.69}, {"state": "the products on the surface", "energy_eV": 0.4, "lengths_Å": {"Mo121–O100": 2.32, "Mo121–C122": 5.93}, "height_of_its_Mo_above_the_undisturbed_layer's_highest_heavy_atom_Å": 0.9, "bonded_neighbours_Å": {"O100": "S98 1.46, Mo121 2.32", "Mo121": "C132 1.95, C128 2.03, C124 2.05, C130 2.05, C126 2.05, O100 2.32", "C122": "O123 1.12"}, "bader_charges_e": {"O100": -1.42, "Mo121": 1.46, "C122": 1.2}, "gap_eV": {"r²SCAN+rVV10": 2.85, "HSE06-D3(BJ)": 3.58}, "dipole_e_Å": -0.81}, {"state": "the surface without what leaves", "energy_eV": 0.66, "lengths_Å": {"Mo121–O100": 2.33}, "height_of_its_Mo_above_the_undisturbed_layer's_highest_heavy_atom_Å": 0.9, "bonded_neighbours_Å": {"O100": "S98 1.46, Mo121 2.33", "Mo121": "C132 1.95, C128 2.03, C130 2.04, C126 2.05, C124 2.05, O100 2.33"}, "bader_charges_e": {"O100": -1.42, "Mo121": 1.46}, "gap_eV": {"r²SCAN+rVV10": 2.84, "HSE06-D3(BJ)": 3.57}, "dipole_e_Å": -0.85}]}], "rates": {"celsius": [150, 250, 350], "gas_pressure_Pa": 10, "log10_collisions_with_a_site_per_second": [4.2, 4.2, 4.1], "the_whole_molecule": {"vibrations": "estimated", "entropy_of_adsorption_J_per_mol_K_at_250_C_and_1_bar": -162, "desorption": {"log10_prefactor_per_second_at_250_C": 16.4, "arrhenius_activation_energy_eV_at_250_C": {"r²SCAN+rVV10": 0.58, "rev-vdW-DF2": 0.47, "optB88-vdW": 0.75, "HSE06-D3(BJ)": 0.66, "ωB97M-V": 0.64}, "log10_rate_constant_per_second": {"r²SCAN+rVV10": [9.5, 10.8, 11.7], "rev-vdW-DF2": [10.8, 11.9, 12.6], "optB88-vdW": [7.5, 9.2, 10.3], "HSE06-D3(BJ)": [8.5, 10.1, 11.1], "ωB97M-V": [8.7, 10.2, 11.2], "spread": [3.3, 2.7, 2.3]}}, "log10_share_of_sites_taken_if_it_did_not_react": {"r²SCAN+rVV10": [-5.3, -6.7, -7.6], "rev-vdW-DF2": [-6.6, -7.7, -8.5], "optB88-vdW": [-3.3, -5.1, -6.2], "HSE06-D3(BJ)": [-4.3, -5.9, -7.0], "ωB97M-V": [-4.5, -6.1, -7.1], "spread": [3.3, 2.6, 2.3]}}, "reactions": [{"equation": "Mo(CO)₆ → Mo(CO)₅* + CO", "vibrations": "calculated and estimated", "over_its_transition_state_from_the_bound_molecule": {"log10_prefactor_per_second_at_250_C": 12.1, "arrhenius_activation_energy_eV_at_250_C": {"r²SCAN+rVV10": 1.5, "rev-vdW-DF2": 1.57, "optB88-vdW": 1.49, "HSE06-D3(BJ)": 1.54, "ωB97M-V": 1.43}, "log10_rate_constant_per_second": {"r²SCAN+rVV10": [-5.8, -2.4, -0.1], "rev-vdW-DF2": [-6.7, -3.1, -0.7], "optB88-vdW": [-5.7, -2.3, 0.0], "HSE06-D3(BJ)": [-6.3, -2.8, -0.4], "ωB97M-V": [-5.0, -1.8, 0.5], "spread": [1.7, 1.3, 1.2]}}, "log10_reverse_rate_constant_per_second": {"r²SCAN+rVV10": [6.6, 7.7, 8.4], "rev-vdW-DF2": [7.0, 8.0, 8.6], "optB88-vdW": [6.9, 7.9, 8.6], "HSE06-D3(BJ)": [5.8, 7.1, 7.9], "ωB97M-V": [5.5, 6.8, 7.7], "spread": [1.5, 1.2, 0.9]}, "desorption_of_its_by_product": "at once", "log10_chance_that_a_colliding_molecule_reacts_before_it_leaves": {"r²SCAN+rVV10": [-15.2, -13.2, -11.8], "rev-vdW-DF2": [-17.5, -15.0, -13.3], "optB88-vdW": [-13.1, -11.5, -10.3], "HSE06-D3(BJ)": [-14.8, -12.8, -11.5], "ωB97M-V": [-13.7, -12.0, -10.7], "spread": [4.4, 3.5, 3.0]}, "log10_rate_per_site_per_second_if_it_were_the_only_reaction": {"r²SCAN+rVV10": [-11.1, -9.0, -7.6], "rev-vdW-DF2": [-13.3, -10.8, -9.2], "optB88-vdW": [-8.9, -7.3, -6.2], "HSE06-D3(BJ)": [-10.6, -8.7, -7.4], "ωB97M-V": [-9.5, -7.8, -6.6], "spread": [4.4, 3.5, 3.0]}}, {"equation": "Mo(CO)₆ → MoC₆O₆(NH₂)*, with what it took from the face in brackets", "note": "By r²SCAN+rVV10 at 250 °C its product mostly falls back, so its rate rests on the assumed further step, and would be higher if that is quicker.", "vibrations": "estimated", "over_its_transition_state_from_the_bound_molecule": {"log10_prefactor_per_second_at_250_C": 11.2, "log10_rate_constant_per_second": {"r²SCAN+rVV10": [-13.1, -8.5, -5.3], "rev-vdW-DF2": [-13.8, -9.1, -5.8], "optB88-vdW": [-14.6, -9.6, -6.3], "HSE06-D3(BJ)": [-13.2, -8.5, -5.3], "ωB97M-V": [-15.2, -10.1, -6.7], "spread": [2.1, 1.6, 1.4]}}, "log10_rate_per_site_per_second_if_it_were_the_only_reaction": {"r²SCAN+rVV10": [-18.4, -16.8, -16.3], "rev-vdW-DF2": [-21.1, -19.7, -18.7], "optB88-vdW": [-18.2, -17.2, -16.7], "HSE06-D3(BJ)": [-17.6, -16.3, -15.9], "ωB97M-V": [-19.9, -18.4, -17.7], "spread": [3.5, 3.4, 2.8]}}, {"equation": "[CH₃O₃S]* + Mo(CO)₆ → [CH₃O₃S]Mo(CO)₅* + CO, where the inhibitor's group is in square brackets", "vibrations": "calculated and estimated", "over_its_transition_state_from_the_bound_molecule": {"log10_prefactor_per_second_at_250_C": 12.8, "arrhenius_activation_energy_eV_at_250_C": {"r²SCAN+rVV10": 1.59, "rev-vdW-DF2": 1.64, "optB88-vdW": 1.62, "HSE06-D3(BJ)": 1.65, "ωB97M-V": 1.54}, "log10_rate_constant_per_second": {"r²SCAN+rVV10": [-6.1, -2.5, -0.1], "rev-vdW-DF2": [-6.8, -3.0, -0.5], "optB88-vdW": [-6.5, -2.8, -0.3], "HSE06-D3(BJ)": [-6.8, -3.1, -0.5], "ωB97M-V": [-5.6, -2.0, 0.3], "spread": [1.2, 1.1, 0.8]}}, "log10_reverse_rate_constant_per_second": {"r²SCAN+rVV10": [6.6, 7.7, 8.5], "rev-vdW-DF2": [6.7, 7.8, 8.6], "optB88-vdW": [6.3, 7.5, 8.3], "HSE06-D3(BJ)": [5.9, 7.2, 8.1], "ωB97M-V": [5.7, 7.0, 7.9], "spread": [1.0, 0.8, 0.7]}, "desorption_of_its_by_product": {"log10_rate_constant_per_second": {"r²SCAN+rVV10": [12.7, "at once", "at once"], "rev-vdW-DF2": [12.8, "at once", "at once"], "optB88-vdW": [11.7, 12.3, 12.7], "HSE06-D3(BJ)": [12.4, 12.8, 13.1], "ωB97M-V": [12.5, 12.9, "at once"], "spread": [1.1, null, null]}}, "log10_chance_that_a_colliding_molecule_reacts_before_it_leaves": {"r²SCAN+rVV10": [-15.6, -13.3, -11.7], "rev-vdW-DF2": [-17.5, -14.9, -13.1], "optB88-vdW": [-14.0, -12.0, -10.6], "HSE06-D3(BJ)": [-15.3, -13.1, -11.6], "ωB97M-V": [-14.3, -12.3, -10.9], "spread": [3.5, 2.9, 2.5]}, "log10_rate_per_site_per_second_if_it_were_the_only_reaction": {"r²SCAN+rVV10": [-11.4, -9.2, -7.6], "rev-vdW-DF2": [-13.3, -10.7, -9.0], "optB88-vdW": [-9.8, -7.9, -6.5], "HSE06-D3(BJ)": [-11.1, -9.0, -7.5], "ωB97M-V": [-10.1, -8.1, -6.7], "spread": [3.5, 2.8, 2.5]}}]}}, "run_times": ["annealing of the layer with the learned potential PET-MAD and D3(BJ), 2 runs (120 to 125 atoms): 268 to 301 s each on 16 vCPUs (AMD EPYC).", "search for the precursor's poses on the layer with the learned potential PET-MAD and D3(BJ), 2 runs (133 to 138 atoms): 694 to 977 s each on 16 vCPUs (AMD EPYC, Intel Xeon).", "search for the precursor's reaction in the layer with the learned potential PET-MAD and D3(BJ), 6 runs (133 to 138 atoms): 1,735 to 3,115 s each on 16 vCPUs (AMD EPYC).", "r²SCAN+rVV10 relaxation of a molecule in the DFT code, with the learned potential PET-MAD choosing the steps, 2 runs (2 to 13 atoms): 14 to 85 s each on 8 vCPUs (AMD EPYC).", "r²SCAN+rVV10 single point of a molecule in the DFT code, with a search for lower electronic states, 2 runs (2 to 13 atoms): 18 to 46 s each on 8 vCPUs (AMD EPYC).", "r²SCAN+rVV10 relaxation, with the learned potential PET-MAD choosing the steps, 26 runs (120 to 138 atoms): 14 to 389 s each on 16 vCPUs (AMD EPYC, Intel Xeon).", "anneals by molecular dynamics, and relaxations with a learned potential, and not DFT, 9 runs (133 to 138 atoms): 62 to 213 s each on one shared H100.", "r²SCAN+rVV10 single point, with a search for lower electronic states, 19 runs (120 to 138 atoms): 44 to 384 s each on 16 vCPUs (AMD EPYC, Intel Xeon).", "r²SCAN+rVV10 search for a saddle in the DFT code, with the learned potential PET-MAD choosing the steps, 8 runs (133 to 138 atoms): 66 to 511 s each on 16 vCPUs (AMD EPYC, Intel Xeon).", "rev-vdW-DF2 single point, with a search for lower electronic states, 4 runs (120 to 138 atoms): 36 to 60 s each on 16 vCPUs (AMD EPYC, Intel Xeon).", "optB88-vdW single point, with a search for lower electronic states, 4 runs (120 to 138 atoms): 39 to 50 s each on 16 vCPUs (AMD EPYC).", "HSE06-D3(BJ) single point, with a search for lower electronic states, 2 runs (120 to 125 atoms): 16 s each on one H100.", "ωB97M-V single point, with a search for lower electronic states, 2 runs (120 to 125 atoms): 30 s each on one H100.", "rev-vdW-DF2 single point of a molecule in the DFT code, with a search for lower electronic states, 2 runs (2 to 13 atoms): 12 to 25 s each on 8 vCPUs (AMD EPYC).", "optB88-vdW single point of a molecule in the DFT code, with a search for lower electronic states, 2 runs (2 to 13 atoms): 10 to 25 s each on 8 vCPUs (AMD EPYC).", "HSE06-D3(BJ) single point of a molecule in the DFT code, with a search for lower electronic states (13 atoms): 9 s on one H200.", "ωB97M-V single point of a molecule in the DFT code, with a search for lower electronic states (13 atoms): 17 s on one H200.", "HSE06-D3(BJ) single point of a molecule in the DFT code, with a search for lower electronic states (2 atoms): 11 s on 8 vCPUs (AMD EPYC).", "ωB97M-V single point of a molecule in the DFT code, with a search for lower electronic states (2 atoms): 28 s on 8 vCPUs (AMD EPYC).", "rev-vdW-DF2 single points on 6 structures in the DFT code, with a search for lower electronic states (138 atoms): 1,838 s on 16 vCPUs (Intel Xeon).", "optB88-vdW single points on 6 structures in the DFT code, with a search for lower electronic states (138 atoms): 724 s on 16 vCPUs (Intel Xeon).", "HSE06-D3(BJ) single points on 6 structures in the DFT code, with a search for lower electronic states (138 atoms): 91 s on one H100.", "ωB97M-V single points on 6 structures in the DFT code, with a search for lower electronic states (138 atoms): 200 s on one H100.", "r²SCAN+rVV10 force constants by finite differences in the DFT code, 4 runs (125 to 138 atoms): 234 to 2,637 s each on 16 vCPUs (AMD EPYC, Intel Xeon).", "r²SCAN+rVV10 force constants by finite differences in the DFT code (13 atoms): 432 s on 8 vCPUs (AMD EPYC).", "rev-vdW-DF2 single points on 9 structures in the DFT code, with a search for lower electronic states (133 atoms): 1,276 s on 16 vCPUs (Intel Xeon).", "optB88-vdW single points on 9 structures in the DFT code, with a search for lower electronic states (133 atoms): 2,140 s on 16 vCPUs (Intel Xeon).", "HSE06-D3(BJ) single points on 9 structures in the DFT code, with a search for lower electronic states (133 atoms): 122 s on one H100.", "ωB97M-V single points on 9 structures in the DFT code, with a search for lower electronic states (133 atoms): 5,862 s on 16 vCPUs (Intel Xeon).", "HSE06-D3(BJ) single point, with a search for lower electronic states, 2 runs (133 to 138 atoms): 149 to 210 s each on 16 vCPUs (AMD EPYC).", "ωB97M-V single point, with a search for lower electronic states, 2 runs (133 to 138 atoms): 441 to 538 s each on 16 vCPUs (AMD EPYC)."]}